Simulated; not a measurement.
{"formula": "Mg8Ag6Zn", "space_group": "R-3", "property": "orbital make-up of the electronic states", "method": {"name": "r²SCAN, with Löwdin's projections of the states", "program": "our DFT code", "known_error": "In our tests on 61 crystals, our DFT code and VASP agreed within 0.05 eV on a centre and 1 point on a share nine times in ten, but another choice of orbitals often changes a share by 10 to 60% of itself, and typically moves a centre by 0.1 eV, or by 0.3 for an early metal's d and 0.7 for a metal's p."}, "notes": ["Our DFT code projects the states on free atoms' orbitals, made orthogonal by Löwdin's method, and our own script averages over energy, so counts and shares are approximate.", "A shell's centre is the mean energy of the middle 80% of its filled states, over all its element's atoms, and its marks are the means around their 10% and 90% points. Its count includes its share of the bonds, so a formally empty shell has one too.", "In our tests against measurement (in arXiv:1505.05245 and arXiv:2007.11150), r²SCAN put the d states of Zn and Cd 1.6 to 3.2 eV too high.", "Energies are from the Fermi level, and states are counted down to −12 eV, or −17 for Zn 3d. A shell may have gaps between its marks, so its centre is a mean and needn't be a level. Weight in a distant band can pull a mark far out, and the centre too.", "Densities of states are of both spins, and are converged to about 5%, except beside narrow peaks and in dips. Those at the Fermi level are averaged over about 0.1 eV, so beside a steep edge they take in its tail."], "caution": "Some of these results are doubtful; see the notes after them.", "structure": {"cell": {"a": 7.878, "c": 17.033}, "sites": [["Mg", "6c", 0, 0, 0.3344], ["Mg", "18f", 0.0016, 0.3393, 0.8828], ["Ag", "18f", 0.0001, 0.6757, 0.951], ["Zn", "3a", 0, 0, 0]], "relaxed_in": "r²SCAN", "starting_structure": "a calculated one from the Alexandria database"}, "values": {"filled_shells": {"Ag 4d": {"electrons_per_atom": 9.9, "centre_eV": -5.37, "lower_mark_eV": -6.0, "upper_mark_eV": -4.7}, "Zn 3d": {"electrons_per_atom": 10.0, "centre_eV": -7.5, "lower_mark_eV": -7.6, "upper_mark_eV": -6.7}}, "states_at_the_fermi_level_per_eV_per_atom": 0.43, "mean_states_per_eV_per_atom_in_ranges_from_the_fermi_level": {"−1.5 to 0 eV": 0.35, "−0.3 to 0 eV": 0.42, "0 to 0.3 eV": 0.41, "0 to 1.5 eV": 0.27}, "shares_at_the_fermi_level_percent": {"Ag 4d": 2, "the rest": 98}, "states_at_the_fermi_level_per_eV_per_atom_of_its_element": {"Ag 4d": 0.026, "Zn 3d": 0.005}}, "ground_state": {"method": "r²SCAN", "program": "our DFT code", "energy_above_hull_meV_per_atom": 97, "magnetic_order": "none"}, "notes_on_the_results": {"notes": ["Within 1.5 eV of the Fermi level the density of states, per eV and atom and averaged over about 0.1 eV, is highest (0.44) at +0.05 eV. Within 1.5 eV of the Fermi level it is lowest (0.19) at +1.30 eV.", "The rest of the states lies in shells that aren't named, such as most elements' outer s, or in no orbital, as between the atoms. At the Fermi level it is so large that the named shells are a poor description. Most metals' empty p shells aren't projected on, so their neighbours' counts and shares take in part of that weight."]}, "run_times": {"this_property": ["Our DFT code, r²SCAN single point with density of states (15 atoms, 6×6×6 k-mesh, 11×11×11 k-mesh for the density of states): 60 s on 16 vCPUs (Intel Xeon)."]}}